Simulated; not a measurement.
{"formula": "CaLaFe2O6", "space_group": "P2_1/m", "property": "band gap", "method": {"name": "HSE06, without phonons or spin–orbit coupling", "program": "dft", "known_error": "In our tests on 44 magnetic insulators of 3d metals, HSE06 missed the measured gap, mostly an edge of absorption, by 0.7 eV on average, and was usually too wide."}, "notes": ["The least direct gap is taken within one spin.", "HSE06 can hold up moments and open a false gap in a compound that is really a metal, as many with one d electron or a mixed valence are.", "Coordinates of k are in the reciprocal axes of the conventional cell.", "The remaining notes are on the crystal's structure and ground state.", "r²SCAN+U can choose the wrong magnetic order, or give one to a crystal that really has none."], "caution": "The crystal's structure or ground state is in some doubt; see the notes after the results.", "values": {"band_gap_eV": 0.13, "gap_type": "indirect", "valence_top_at": "zone-boundary point k = (0.5, 0.5, 0)", "conduction_bottom_at": "zone-boundary point k = (0, 0.5, 0.5)", "least_direct_gap_eV": 0.27, "least_direct_gap_at": "zone-boundary point k = (0, 0.5, 0.5)", "sizes_of_the_largest_moments_within_atomic_spheres_μB": {"Fe": 3.95}}, "structure": {"cell": {"a": 5.468, "b": 7.714, "c": 5.47, "beta": 90.18}, "sites": [["Ca", "2e", 0.0114, 0.25, 0.467], ["La", "2e", 0.4972, 0.25, 0.9742], ["Fe", "2a", 0, 0, 0], ["Fe", "2d", 0.5, 0, 0.5], ["O", "2e", 0.5767, 0.25, 0.4962], ["O", "2e", 0.938, 0.25, 0.0274], ["O", "4f", 0.2268, 0.0448, 0.7169], ["O", "4f", 0.2863, 0.0288, 0.2187]], "relaxed_in": "r²SCAN+U (U = 2.5 eV on Fe)", "starting_structure": "a calculated one from the Open Quantum Materials Database"}, "ground_state": {"method": "r²SCAN+U", "program": "dft", "energy_above_hull_meV_per_atom": 8, "band_gap_eV": 0.0, "magnetic_order": "ferrimagnetic"}, "notes_on_the_results": {"notes": ["Both edges belong to the majority spin.", "The remaining notes are on the crystal's structure and ground state.", "In its magnetic order, a distortion strains the crystal by up to 0.3% and shifts atoms by up to 0.07 Å, which is averaged out in the structure that is given.", "The crystal comes out as a metal with its U, which suits insulators: a U favours moments, and an order of charges or orbitals that would open a gap can be missed."]}, "run_times": {"this_property": ["HSE06 single point with band energies, 4 runs (20 atoms, 64 k-points, spin-polarised): from 92 s (bands at 7 k-points) to 2.1 min (bands at 9 k-points) on 16 vCPUs (AMD EPYC), summing to 7.2 min.", "PBEsol+U single point, 6 runs (20 atoms, 12 k-points, spin-polarised): 10 to 19 s each on 4 vCPUs (Intel Xeon), summing to 97 s.", "PBEsol+U search for the lowest filling of the orbitals (20 atoms, 12 k-points, spin-polarised, light settings): 26 s on 4 vCPUs (Intel Xeon).", "Together these used 2.0 vCPU-hours."]}}